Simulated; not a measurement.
{"formula": "HfTe6Cl6", "space_group": "Pbcm", "property": "Bader charges", "method": {"name": "r²SCAN+rVV10, with Bader's analysis of the density", "program": "our DFT code", "known_error": "In our tests on over 100 crystals, our DFT code's and VASP's mean charges of an element differed by 0.01 e in the median, and by about 0.3 e at most, in perchlorates, where our DFT code's match a calculation with all the electrons."}, "notes": ["Sites are numbered by element in the order of the structure's list, and are given only where an element's atoms differ by 0.05 e or more.", "A Bader charge is not an oxidation state: in a salt it's usually smaller, and in an alloy it also counts how the atoms share the space.", "Our own script averages the atoms' charges, and gives any maximum of the density on a bond between two like atoms of a non-metal or metalloid to those atoms.", "The values leave out spin–orbit coupling.", "The remaining notes are on the crystal's structure and ground state.", "The gap in r²SCAN+rVV10 is typically 20 to 30% too narrow, by our tests."], "structure": {"cell": {"a": 10.936, "b": 10.929, "c": 13.167}, "sites": [["Hf", "4d", 0.2373, 0.2018, 0.25], ["Te", "4c", 0.516, 0.25, 0], ["Te", "4d", 0.2296, 0.7637, 0.25], ["Te", "8e", 0.1143, 0.6296, 0.5255], ["Te", "8e", 0.3207, 0.5985, 0.1011], ["Cl", "4d", 0.0677, 0.0578, 0.25], ["Cl", "4d", 0.4127, 0.337, 0.25], ["Cl", "8e", 0.1434, 0.1708, 0.6183], ["Cl", "8e", 0.3414, 0.0747, 0.1198]], "relaxed_in": "r²SCAN+rVV10", "starting_structure": "a measured one from the Crystallography Open Database"}, "values": {"mean_charges_e": {"Hf": 2.49, "Te": 0.26, "Cl": -0.68}, "charges_of_unlike_sites_e": {"Te1": 0.29, "Te2": 0.2, "Te3": 0.27, "Te4": 0.27}, "mean_basin_volumes_Å3": {"Hf": 11.5, "Te": 33.5, "Cl": 30.1}}, "ground_state": {"method": "r²SCAN+rVV10", "program": "our DFT code", "energy_above_hull_meV_per_atom": 0, "magnetic_order": "none"}, "run_times": {"this_property": ["Our DFT code, r²SCAN+rVV10 single point with Bader charges (52 atoms, 36 k-points): 1.7 min on 16 vCPUs (Intel Xeon)."]}}